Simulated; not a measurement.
{"material": "amorphous Hf₇₀Al₃₀ oxynitride with 50% N", "nominal_atomic_percent": {"Al": 12.1, "Hf": 28.23, "N": 29.84, "O": 29.84}, "how_its_cells_were_made": "The learned potential PET-MAD-S 1.6 cooled 6 melts of about 101 atoms (starting temperature 4300 to 4400 K) at 94 to 98 K/ps, with its pressure corrected to DFT's, to 45% of their starting temperature, and then to 300 K in a few ps. VASP, in r²SCAN+rVV10 without spin, then relaxed each glass's atoms and volume at 0 K. Springs kept the hot anions from pairing. So fast a quench leaves more disorder than a real glass has, and the composition may really crystallise or unmix.", "cells": 6, "density": {"method": "The volume that VASP's r²SCAN+rVV10 gave after the learned potential's quench.", "known_error": "It was 4% from the measured density (root mean square) in 45 oxide glasses and dense films.", "g_per_cm3": 8.46}, "thermal_conductivity": {"method": "Calculated by the harmonic theory of Allen and Feldman, in r²SCAN+rVV10 without spin, by our plane-wave PAW DFT code. That relaxed each cell's atoms again at its volume, to 0.003 eV/Å, and found its force constants by perturbation theory, at 500 eV and Γ. They were interpolated to 4×4×4 wavevectors, with the long-ranged forces of the Born charges. A mode's diffusivity sums its couplings to the others by the heat flux, and we gave that sum's delta function a Gaussian's standard deviation of 1.2 to 1.3 meV, which is four spacings of the lower half of the modes. The modes have Bose–Einstein statistics, and the structure is frozen at every temperature. Anharmonicity, the long free paths of sound waves, any electrons' heat and a film's interfaces are left out.", "known_error": "It usually reads low, and it failed its check on films. For about 55 bulk oxide glasses at room temperature, it gave a median 0.8 of the measured value, and 0.65 to 1.1 for eight in ten. About a quarter of those were measured as diffusivities, which we multiplied by our own heat capacities. For 19 oxide and nitride films the median was 0.8 too, but that range was 0.5 to 1.6, and it predicted the changes between one laboratory's films no better than assuming none. In–Zn and In–Ga–Zn oxides read 0.45 to 0.75, and no oxide of Hf or Zr could be checked. Other temperatures are nearly unchecked, and the cold values can be much lower still, as Si₃N₄'s was at 100 K.", "numerical_tests": "In tests on three to fourteen oxide cells each, other k-points, a higher cutoff or HSE06 moved the value at 300 K by under 2%. Twice the atoms moved Al₂O₃'s by 2%, and SiO₂'s by −1 ± 8%. VASP's force constants, with our own sum, agreed within 3% in two cells.", "cautions": ["Some of these results are doubtful; see the notes after them."], "at_300_k_w_per_m_k": 0.772, "its_standard_error_over_the_cells": 0.02, "by_cell_at_300_k_w_per_m_k": {"1": 0.715, "2": 0.761, "3": 0.749, "4": 0.807, "5": 0.817, "6": 0.784}, "thermal_diffusivity_at_300_k_mm2_per_s": 0.317, "by_temperature_w_per_m_k": {"100 K": 0.351, "150 K": 0.495, "200 K": 0.613, "250 K": 0.704, "300 K": 0.772, "400 K": 0.86, "500 K": 0.911, "600 K": 0.941}, "notes_on_the_results": {"cautions": ["In cells 4 and 5, the Bragg reflections are near or over our limit for a glass, so there may be some crystalline order."]}}, "minimum_thermal_conductivity": {"method": "Cahill and Pohl's formula, for comparison, with the speeds of sound from Voigt's averages of VASP's r²SCAN+rVV10 elastic constants. For those a learned potential proposed how the ions follow a strain.", "known_error": "For about 75 oxides and nitrides, the value at 300 K was a median 1.0 times the measured one, and 0.7 to 1.6 for eight in ten. Such cells' Young's moduli average about a fifth under the measured ones, so the speeds are probably a tenth low.", "longitudinal_and_transverse_speeds_km_per_s": [5.24, 2.8], "at_300_k_w_per_m_k": 1.0, "at_high_temperature_w_per_m_k": 1.1}, "thermodynamics": {"method": "Our harmonic sums over the same r²SCAN+rVV10 modes of our DFT code, at constant volume.", "known_error": "They weren't checked against measurements. They leave out anharmonicity, expansion, the glass transition and the configurational entropy.", "heat_capacity_j_per_g_k": {"100 K": 0.116, "150 K": 0.173, "200 K": 0.221, "250 K": 0.259, "300 K": 0.288, "400 K": 0.326, "500 K": 0.348, "600 K": 0.362}, "vibrational_entropy_at_300_k_j_per_k_and_mole_of_atoms": 18.7, "zero_point_energy_mev_per_atom": 74.2}, "vibrations": {"method": "Our sums over the same harmonic r²SCAN+rVV10 modes and Allen–Feldman diffusivities of our DFT code, with the cells pooled. A participation ratio is 1 where all atoms share a mode's energy equally.", "known_error": "They weren't checked against measurements. In four cells of various glasses, VASP's wavenumbers agreed within about 5 cm⁻¹ (root mean square). So small a cell describes the lowest band poorly, and overstates a localised mode's participation ratio.", "columns": ["per cent of the modes", "their mean diffusivity in mm²/s", "per cent of the conductivity at 300 K", "their mean participation ratio at Γ", "per cent of the infrared intensity at Γ, by the Born charges of every cell"], "by_wavenumber_per_cm": {"0 to 100": [9.0, 0.516, 20.1, 0.19, 1.0], "100 to 200": [18.2, 0.308, 23.5, 0.24, 3.9], "200 to 300": [12.3, 0.238, 11.3, 0.31, 11.4], "300 to 400": [12.4, 0.303, 13.0, 0.33, 21.4], "400 to 500": [13.2, 0.327, 13.0, 0.34, 22.3], "500 to 600": [12.5, 0.297, 9.4, 0.3, 17.9], "600 to 700": [9.3, 0.288, 5.5, 0.29, 10.3], "700 to 800": [7.8, 0.247, 3.2, 0.21, 7.3], "800 to 900": [4.6, 0.165, 1.0, 0.11, 3.5], "900 to 1000": [0.8, 0.045, 0.0, 0.04, 0.9], "1000 to 1100": [0.1, 0.013, 0.0, 0.02, 0.1]}}, "dielectric_response": {"method": "Perturbation theory in r²SCAN+rVV10 by our DFT code, on a shifted 2×2×2 mesh, with the ions' part from the harmonic modes at Γ. One soft mode can dominate that part in a cell, so these are medians over every cell.", "known_error": "These weren't themselves checked against measurements. In 356 oxide cells both constants were a median 2% above those of a method in VASP, whose static constant erred by about 25% against measured oxides. That one was 1.6 to 1.8 times too high for five of nine films with much La or Zr, and only 0.4 to 0.6 of the four highest measured constants, those of Nb₂O₅, SrTa₂O₆, LaLuO₃ and a bismuth borate.", "electronic_dielectric_constant": 5.41, "static_dielectric_constant": 22.3, "mean_born_charges_e": {"Al": 2.88, "Hf": 4.73, "N": -3.11, "O": -2.54}}, "run_times": ["r²SCAN+rVV10 relaxation, perturbation theory with a field and Allen–Feldman sums in our DFT code, 6 runs (99 to 104 atoms): 668 to 977 s each on 16 vCPUs (AMD EPYC)."]}